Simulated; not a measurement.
{"formula": "Sc2HfRu3", "space_group": "P4/mmm", "property": "electric field gradients and quadrupole couplings", "method": {"name": "r²SCAN", "program": "dft", "known_error": "In our tests on 74 crystals, 83 quadrupole couplings of various elements lay typically 10% from the measured ones, and within 25% four times in five, though small ones can be far off."}, "notes": ["The gradients are for atoms at rest. Vzz is the tensor's principal value of largest size. A coupling is the size of eQVzz/h, for the isotope's tabulated quadrupole moment Q (Stone, IAEA, INDC(NDS)-0833, 2021). A site's number counts its element's sites in the structure's order.", "Spin–orbit coupling is left out, which can move the gradients at and beside Hf. In our tests it moved some heavy elements' by next to nothing, and Bi's in Bi₂Se₃ by over half."], "caution": "Some of these results are doubtful; see the notes after them.", "values": {"sites": {"Sc": {"Vzz_1e21_V_per_m2": -0.04, "asymmetry": 0.0, "Vzz_axis": "along c", "isotope": "45Sc", "quadrupole_coupling_size_MHz": 0.232, "highest_NQR_line_MHz": 0.05}, "Hf": {"Vzz_1e21_V_per_m2": 0.98, "asymmetry": 0.0, "isotope": "177Hf", "quadrupole_coupling_size_MHz": 80.0, "highest_NQR_line_MHz": 17.1}, "Ru1": {"Vzz_1e21_V_per_m2": -0.81, "asymmetry": 0.0, "isotope": "101Ru", "quadrupole_coupling_size_MHz": 9.01, "highest_NQR_line_MHz": 2.7}, "Ru2": {"Vzz_1e21_V_per_m2": 0.71, "asymmetry": 0.0, "isotope": "101Ru", "quadrupole_coupling_size_MHz": 7.85, "highest_NQR_line_MHz": 2.36}}}, "structure": {"cell": {"a": 3.205, "c": 9.618}, "sites": [["Sc", "2g", 0, 0, 0.3358], ["Hf", "1a", 0, 0, 0], ["Ru", "1d", 0.5, 0.5, 0.5], ["Ru", "2h", 0.5, 0.5, 0.1637]], "relaxed_in": "r²SCAN", "starting_structure": "a calculated one from the Alexandria database"}, "ground_state": {"method": "r²SCAN", "program": "dft", "energy_above_hull_meV_per_atom": 4, "magnetic_order": "none"}, "notes_on_the_results": {"notes": ["At Sc, a coarser mesh of k-points changes the gradient by 47%.", "At Hf, Ru1 and Ru2, a coarser mesh of k-points may change the gradient by up to a quarter, or by 0.04 × 10²¹ V/m² where it is small."]}, "run_times": {"this_property": ["r²SCAN single point with electric field gradients (6 atoms, 3,888 k-points): 15 s on 16 vCPUs (AMD EPYC).", "r²SCAN single point with electric field gradients (6 atoms, 1,960 k-points): 17 s on 4 vCPUs (AMD EPYC).", "Together these used 5.1 vCPU-minutes."]}}